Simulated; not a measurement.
{"formula": "RbPrHgTe3", "space_group": "Cmcm", "property": "effective masses", "method": {"name": "r²SCAN+rVV10 without spin–orbit coupling or phonons, as the bare bands' conductivity masses, averaged over each edge's carriers at 300 K", "program": "Our DFT code and BoltzTraP2 26.3.1", "known_error": "We have no test with 4f electrons in the core, and in our tests against HSE06 with spin–orbit coupling, r²SCAN's mean masses were 8% off for the electrons of 12 semiconductors and 13% off for the holes of nine, which were mostly too light."}, "notes": ["A carrier's mass is the harmonic mean over directions.", "The distance to the next band is the least at one k-point, among the states within 0.1 eV of the edge.", "Spin–orbit coupling on its heavy atoms can change the masses markedly.", "Real 4f levels, which are left out, can lie within the gap, and then take the place of a band edge.", "The remaining notes are on the crystal's structure and ground state.", "Pr is calculated as trivalent, with its 4f electrons held in the core, so their moment and levels are left out. Its PAW file is pslibrary's, regenerated with an added f projector that was set by agreement with VASP.", "The gap in r²SCAN+rVV10 is typically 20 to 30% too narrow, by our tests.", "With spin–orbit coupling a gap in r²SCAN+rVV10 is usually too narrow, so it needn't be nearer the real one than the gap without.", "The ground state's values with spin–orbit coupling are our DFT code's without it, plus the changes that VASP finds in r²SCAN, since our DFT code can't add it with our PAW files that hold 4f electrons in the core."], "caution": "The crystal's structure or ground state is in some doubt; see the notes after the results.", "values": {"electron_mass_mₑ": 0.27, "electron_masses_by_direction_mₑ": {"along a": 0.2, "along c": 0.3, "along b": 0.35}, "electron_density_of_states_mass_mₑ": 0.25, "effective_density_of_conduction_states_at_300_K_per_cm3": 3.2e+18, "conduction_bottom_at": "Γ", "distance_to_the_next_conduction_band_eV": 0.55, "hole_mass_mₑ": 0.45, "hole_masses_by_direction_mₑ": {"along a": 0.19, "along b": 1.4, "along c": 1.5}, "hole_density_of_states_mass_mₑ": 0.67, "effective_density_of_valence_states_at_300_K_per_cm3": 1.4e+19, "valence_top_at": "Γ", "distance_to_the_next_valence_band_eV": 0.09}, "structure": {"cell": {"a": 4.572, "b": 15.942, "c": 11.988}, "sites": [["Rb", "4c", 0, 0.2476, 0.25], ["Pr", "4a", 0, 0, 0], ["Hg", "4c", 0, 0.5405, 0.25], ["Te", "4c", 0, 0.9264, 0.25], ["Te", "8f", 0, 0.3642, 0.5534]], "relaxed_in": "r²SCAN+rVV10", "starting_structure": "a calculated one from the Alexandria database"}, "ground_state": {"method": "r²SCAN+rVV10", "program": "our DFT code", "energy_above_hull_meV_per_atom": 0, "magnetic_order_without_4f_moments": "none"}, "notes_on_the_results": {"notes": ["The remaining notes are on the crystal's structure and ground state.", "The ground state's band edges weren't searched for again with spin–orbit coupling, so its gap with that may be too wide."]}, "run_times": {"this_property": ["Our DFT code, r²SCAN+rVV10 single point with band energies, 6 runs (12 atoms, 24 k-points): from 9 s (bands at 34 k-points) to 47 s (bands at 320 k-points) on 16 vCPUs (Intel Xeon), summing to 3.2 min.", "BoltzTraP2, band interpolation and Boltzmann transport (12 atoms, 6 bands, 618 irreducible k-points): 12 s on 4 vCPUs (AMD EPYC).", "Together these used 53 vCPU-minutes."]}}